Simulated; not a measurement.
{"series": "Loss of dmp from MCl3(dmp) as a radical, in the gas", "what_changes": "the central atom, M", "about": "These values are gathered from the members' own records, and the series may have further members that aren't given here. A pair of members is compared in the methods that have both. The methods disagree on it if two put it in opposite orders, each by more than any stated margin, and it's otherwise too close to tell if one is within that margin. Signs are counted likewise. A percentage is null where the mean size is within the margin. Agreement between methods doesn't show that they're right.", "quantities": [{"quantity": "the reaction's enthalpy at 298 K, in kJ/mol", "methods_and_checks": [{"for": ["TiCl3(dmp)", "ZrCl3(dmp)", "HfCl3(dmp)"], "about": "Single points, in Gaussian bases, on PBE0-D3(BJ) structures, with shared vibrational and spin–orbit terms. CCSD(T) is in a triple-zeta basis, with MP2's correction to quadruple zeta. A member may never have been made. The check that follows covers only the members that are marked as within it. On 30 measured transition metals' bond enthalpies (nearly all to F, Cl or methyl, and none of them to Zr or Hf), ωB97M-V is off by a mean of 18 kJ/mol (4.8%), and passes the marks that were set beforehand."}, {"for": ["SiCl3(dmp)", "GeCl3(dmp)"], "about": "Single points, in Gaussian bases, on PBE0-D3(BJ) structures, with shared vibrational and spin–orbit terms. CCSD(T) is in a triple-zeta basis, with MP2's correction to quadruple zeta. A member may never have been made. The check that follows covers only the members that are marked as within it. On 36 measured main-group bond enthalpies (nearly all to H, halogens or alkyls, and none of them to Ga or In), ωB97M-V is off by a mean of 10 kJ/mol (3.1%), and passes the marks that were set beforehand."}], "members": [{"member": "TiCl3(dmp)", "note": "ωB97M-V's reaction energy is 36 kJ/mol below CCSD(T)'s 308 (both electronic), so the main value is unsure.", "ωB97M-V": 258.3, "PBE0-D3(BJ)": 259.7, "r²SCAN-D4": 270.2, "ωB97M(2)": 285.6, "CCSD(T)": 294.0}, {"member": "ZrCl3(dmp)", "ωB97M-V": 367.6, "PBE0-D3(BJ)": 354.4, "r²SCAN-D4": 342.5, "ωB97M(2)": 373.8, "CCSD(T)": 375.9}, {"member": "HfCl3(dmp)", "ωB97M-V": 400.1, "PBE0-D3(BJ)": 381.4, "r²SCAN-D4": 367.5, "ωB97M(2)": 408.9, "CCSD(T)": 403.2}, {"member": "SiCl3(dmp)", "ωB97M-V": 394.8, "PBE0-D3(BJ)": 369.4, "r²SCAN-D4": 349.2, "ωB97M(2)": 396.1, "CCSD(T)": 388.3}, {"member": "GeCl3(dmp)", "ωB97M-V": 332.5, "PBE0-D3(BJ)": 319.3, "r²SCAN-D4": 299.5, "ωB97M(2)": 344.6, "CCSD(T)": 343.6}], "agreement": {"margin": 4.0, "all methods": {"on_each_member's_sign": {"agree": 5, "disagree": 0}, "on_each_pair's_order": {"agree": 10, "disagree": 0}}, "PBE0-D3(BJ) against ωB97M-V": {"on_each_member's_sign": {"agree": 5, "disagree": 0}, "on_each_pair's_order": {"agree": 10, "disagree": 0}, "mean_difference": -13.8, "mean_absolute_difference_as_percent_of_the_mean_size": 4.1, "mean_absolute_difference_in_changes_between_members_as_percent_of_their_mean_size": 17.1}, "r²SCAN-D4 against ωB97M-V": {"on_each_member's_sign": {"agree": 5, "disagree": 0}, "on_each_pair's_order": {"agree": 10, "disagree": 0}, "mean_difference": -24.9, "mean_absolute_difference_as_percent_of_the_mean_size": 8.5, "mean_absolute_difference_in_changes_between_members_as_percent_of_their_mean_size": 35.5}, "ωB97M(2) against ωB97M-V": {"on_each_member's_sign": {"agree": 5, "disagree": 0}, "on_each_pair's_order": {"agree": 10, "disagree": 0}, "mean_difference": 11.1, "mean_absolute_difference_as_percent_of_the_mean_size": 3.2, "mean_absolute_difference_in_changes_between_members_as_percent_of_their_mean_size": 16.7}, "CCSD(T) against ωB97M-V": {"on_each_member's_sign": {"agree": 5, "disagree": 0}, "on_each_pair's_order": {"agree": 10, "disagree": 0}, "mean_difference": 10.3, "mean_absolute_difference_as_percent_of_the_mean_size": 3.7, "mean_absolute_difference_in_changes_between_members_as_percent_of_their_mean_size": 26.7}}}]}